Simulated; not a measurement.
{"formula": "Na2Ni3F8", "space_group": "C2/m", "property": "band gap", "method": {"name": "HSE06, without phonons or spin–orbit coupling", "program": "dft", "known_error": "In our tests on 44 magnetic insulators of 3d metals, HSE06 missed the measured gap, mostly an edge of absorption, by 0.7 eV on average, and was usually too wide."}, "notes": ["The least direct gap is taken within one spin.", "HSE06's band edges were sought on its k-mesh, at points where the ground state's bands lie at or near their edges, and where its own levels pointed to a narrower gap. So a place that symmetry doesn't fix is usually taken from those bands, and is only rough.", "Excitations within a partly filled d shell can absorb light far below this gap.", "Coordinates of k are in the reciprocal axes of the conventional cell.", "The remaining notes are on the crystal's structure and ground state.", "r²SCAN+U can choose the wrong magnetic order, or give one to a crystal that really has none."], "caution": "The crystal's structure or ground state is in some doubt; see the notes after the results.", "values": {"band_gap_eV": 6.16, "gap_type": "indirect, but nearly direct", "valence_top_at": "near k = (0.25, 0, 0.25)", "conduction_bottom_at": "near k = (0, 0.46, 0.5)", "least_direct_gap_eV": 6.19, "least_direct_gap_at": "near k = (0.17, 0, −0.44)", "sizes_of_the_largest_moments_within_atomic_spheres_μB": {"Ni": 1.76}}, "structure": {"cell": {"a": 11.016, "b": 6.092, "c": 5.171, "beta": 109.7}, "sites": [["Na", "4i", 0.2768, 0, 0.8438], ["Ni", "2a", 0, 0, 0], ["Ni", "4h", 0, 0.2583, 0.5], ["F", "4i", 0.1015, 0, 0.4116], ["F", "4i", 0.394, 0, 0.5647], ["F", "8j", 0.1077, 0.224, 0.8957]], "relaxed_in": "r²SCAN+U (U = 2.4 eV on Ni)", "starting_structure": "a calculated one from the Alexandria database"}, "ground_state": {"method": "r²SCAN+U", "program": "dft", "energy_above_hull_meV_per_atom": 26, "band_gap_eV": 5.01, "magnetic_order": "ferromagnetic", "kind_of_order_is_decided_in_this_method": false}, "notes_on_the_results": {"notes": ["Both edges belong to the minority spin.", "The remaining notes are on the crystal's structure and ground state.", "The magnetic order is undecided, since the lowest states are too close to rank with confidence."]}, "run_times": {"this_property": ["HSE06 single point with band energies (13 atoms, 32 k-points, bands at 5 k-points, spin-polarised): 25 s on 16 vCPUs (Intel Xeon)."]}}